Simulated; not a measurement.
{"formula": "Na2ZrSi4O11", "space_group": "C2/c", "property": "electric field gradients and quadrupole couplings", "method": {"name": "r²SCAN", "program": "dft", "known_error": "In our tests on 74 crystals, 83 quadrupole couplings of various elements lay typically 10% from the measured ones, and within 25% four times in five, though small ones can be far off."}, "notes": ["The gradients are for atoms at rest. Vzz is the tensor's principal value of largest size. A coupling is the size of eQVzz/h, for the isotope's tabulated quadrupole moment Q (Stone, IAEA, INDC(NDS)-0833, 2021). A site's number counts its element's sites in the structure's order.", "The remaining notes are on the crystal's structure and ground state.", "The gap in r²SCAN is typically 20 to 30% too narrow, by our tests."], "values": {"sites": {"Na1": {"Vzz_1e21_V_per_m2": 0.79, "asymmetry": 0.4, "Vzz_axis": "at 90° to its shortest bond (to O)", "isotope": "23Na", "quadrupole_coupling_size_MHz": 2.0, "highest_NQR_line_MHz": 1.02}, "Na2": {"Vzz_1e21_V_per_m2": -2.13, "asymmetry": 0.08, "Vzz_axis": "towards a neighbouring O", "isotope": "23Na", "quadrupole_coupling_size_MHz": 5.36, "highest_NQR_line_MHz": 2.68}, "Zr": {"Vzz_1e21_V_per_m2": 7.51, "asymmetry": 0.43, "isotope": "91Zr", "quadrupole_coupling_size_MHz": 32.0, "highest_NQR_line_MHz": 9.27}, "Si1": {"Vzz_1e21_V_per_m2": -2.07, "asymmetry": 0.45}, "Si2": {"Vzz_1e21_V_per_m2": -2.89, "asymmetry": 0.62}, "O1": {"Vzz_1e21_V_per_m2": 8.03, "asymmetry": 0.41, "isotope": "17O", "quadrupole_coupling_size_MHz": 4.97, "highest_NQR_line_MHz": 1.45}, "O2": {"Vzz_1e21_V_per_m2": 4.77, "asymmetry": 0.49, "isotope": "17O", "quadrupole_coupling_size_MHz": 2.95, "highest_NQR_line_MHz": 0.85}, "O3": {"Vzz_1e21_V_per_m2": 8.36, "asymmetry": 0.22, "isotope": "17O", "quadrupole_coupling_size_MHz": 5.17, "highest_NQR_line_MHz": 1.54}, "O4": {"Vzz_1e21_V_per_m2": 8.15, "asymmetry": 0.35, "isotope": "17O", "quadrupole_coupling_size_MHz": 5.04, "highest_NQR_line_MHz": 1.48}, "O5": {"Vzz_1e21_V_per_m2": 4.9, "asymmetry": 0.41, "isotope": "17O", "quadrupole_coupling_size_MHz": 3.04, "highest_NQR_line_MHz": 0.883}, "O6": {"Vzz_1e21_V_per_m2": 4.8, "asymmetry": 0.36, "isotope": "17O", "quadrupole_coupling_size_MHz": 2.97, "highest_NQR_line_MHz": 0.87}}}, "structure": {"cell": {"a": 11.061, "b": 10.128, "c": 8.582, "beta": 100.43}, "sites": [["Na", "4e", 0, 0.5752, 0.25], ["Na", "4e", 0, 0.8928, 0.25], ["Zr", "4c", 0.25, 0.25, 0], ["Si", "8f", 0.0503, 0.2837, 0.4279], ["Si", "8f", 0.2356, 0.0711, 0.3607], ["O", "4e", 0, 0.3402, 0.25], ["O", "8f", 0.0553, 0.2691, 0.9678], ["O", "8f", 0.1162, 0.1419, 0.4162], ["O", "8f", 0.1428, 0.4, 0.5043], ["O", "8f", 0.2102, 0.0845, 0.8528], ["O", "8f", 0.2393, 0.3665, 0.8019]], "relaxed_in": "r²SCAN", "starting_structure": "a measured one from the Crystallography Open Database"}, "ground_state": {"method": "r²SCAN", "program": "dft", "energy_above_hull_meV_per_atom": 0, "magnetic_order": "none"}, "run_times": {"this_property": ["r²SCAN single point with electric field gradients (36 atoms, 100 k-points): 15 s on 16 vCPUs (AMD EPYC)."]}}